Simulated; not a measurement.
{"formula": "TiTa2NbB4", "space_group": "Pmm2", "property": "electric field gradients and quadrupole couplings", "method": {"name": "r²SCAN", "program": "dft", "known_error": "In our tests on 74 crystals, 83 quadrupole couplings of various elements lay typically 10% from the measured ones, and within 25% four times in five, though small ones can be far off."}, "notes": ["The gradients are for atoms at rest. Vzz is the tensor's principal value of largest size. A coupling is the size of eQVzz/h, for the isotope's tabulated quadrupole moment Q (Stone, IAEA, INDC(NDS)-0833, 2021). A site's number counts its element's sites in the structure's order.", "Spin–orbit coupling is left out, which can move the gradients at and beside Ta. In our tests it moved some heavy elements' by next to nothing, and Bi's in Bi₂Se₃ by over half."], "caution": "Some of these results are doubtful; see the notes after them.", "values": {"sites": {"Ti": {"Vzz_1e21_V_per_m2": 1.2, "asymmetry": 0.08, "isotope": "49Ti", "quadrupole_coupling_size_MHz": 7.14, "highest_NQR_line_MHz": 1.53}, "Ta1": {"Vzz_1e21_V_per_m2": 6.8, "asymmetry": 0.82, "isotope": "181Ta", "quadrupole_coupling_size_MHz": 521, "highest_NQR_line_MHz": 104}, "Ta2": {"Vzz_1e21_V_per_m2": 8.01, "asymmetry": 0.21, "isotope": "181Ta", "quadrupole_coupling_size_MHz": 614, "highest_NQR_line_MHz": 131}, "Nb": {"Vzz_1e21_V_per_m2": 3.0, "asymmetry": 0.99, "isotope": "93Nb", "quadrupole_coupling_size_MHz": 23.2, "highest_NQR_line_MHz": 3.54}, "B1": {"Vzz_1e21_V_per_m2": -0.3, "asymmetry": 0.65, "Vzz_axis": "along b", "isotope": "11B", "quadrupole_coupling_size_MHz": 0.291, "highest_NQR_line_MHz": 0.155}, "B2": {"Vzz_1e21_V_per_m2": -0.27, "asymmetry": 0.37, "Vzz_axis": "along b", "isotope": "11B", "quadrupole_coupling_size_MHz": 0.268, "highest_NQR_line_MHz": 0.137}, "B3": {"Vzz_1e21_V_per_m2": -0.34, "asymmetry": 0.39, "Vzz_axis": "along b", "isotope": "11B", "quadrupole_coupling_size_MHz": 0.333, "highest_NQR_line_MHz": 0.171}, "B4": {"Vzz_1e21_V_per_m2": 0.32, "asymmetry": 0.42, "Vzz_axis": "along a", "isotope": "11B", "quadrupole_coupling_size_MHz": 0.311, "highest_NQR_line_MHz": 0.16}}}, "structure": {"cell": {"a": 3.129, "b": 3.27, "c": 8.671}, "sites": [["Ti", "1a", 0, 0, 0], ["Ta", "1c", 0.5, 0, 0.2878], ["Ta", "1d", 0.5, 0.5, 0.7942], ["Nb", "1b", 0, 0.5, 0.4998], ["B", "1a", 0, 0, 0.7072], ["B", "1b", 0, 0.5, 0.2], ["B", "1c", 0.5, 0, 0.5888], ["B", "1d", 0.5, 0.5, 0.084]], "relaxed_in": "r²SCAN", "starting_structure": "a calculated one, made by putting other elements into a structure from the Materials Project or the Crystallography Open Database and relaxing it with the learned potential PET-OMat"}, "ground_state": {"method": "r²SCAN", "program": "dft", "energy_above_hull_meV_per_atom": 0, "magnetic_order": "none"}, "notes_on_the_results": {"notes": ["By Löwdin's projections, B1's p orbital along the axis of Vzz holds 0.94 electrons, and the two across it 0.87 each on average; B3's p orbital along the axis of Vzz holds 0.93 electrons, and the two across it 0.86 each on average; B4's p orbital along the axis of Vzz holds 0.82 electrons, and the two across it 0.95 each on average. These counts move charge from anions to cations, so they compare only between sites with like neighbours, and to about 0.03 electron. In our tests an imbalance of under 0.2 electron followed the gradient poorly.", "At Ti, Ta1, Ta2 and Nb, a coarser mesh of k-points may change the gradient by up to a quarter, or by 0.04 × 10²¹ V/m² where it is small.", "Where the asymmetry is near 1, Vzz's sign and axis say little."]}, "run_times": {"this_property": ["r²SCAN single point with electric field gradients, 2 runs (8 atoms): 10 s (2,100 k-points) and 23 s (4,480 k-points) on 16 vCPUs (AMD EPYC).", "r²SCAN single point (8 atoms, 968 k-points): 25 s on 4 vCPUs (AMD EPYC).", "Together these used 10 vCPU-minutes."]}}